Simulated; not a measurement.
{"formula": "La2FeN3", "space_group": "Immm", "property": "magnetic ground state among collinear orders", "method": {"name": "r²SCAN", "program": "dft", "known_error": "On insulators without a U in our tests, it told rightly whether a magnet has a net moment or is an antiferromagnet in 124 of 135, missed measured ordered moments by 0.4 μB on average, and gave an order to 9 of 22 that really have none. Its competing phases and elements may have used one too. Put on one zero, their energies agreed within 0.13 meV per atom in nine of ten, but about one magnetic run in fifty ended in another state."}, "notes": ["The moments are spins alone, and a site's is that within a sphere whose radius is about 0.4 of its atom's shortest bond."], "caution": "Some of these results are doubtful; see the notes after them.", "values": {"magnetic_order": "antiferromagnetic", "kind_of_order_is_decided_in_this_method": true, "net_moment_μB_per_formula_unit": 0.0, "site_moments_μB": {"Fe": [2.33, -2.33]}, "list_of_orders": [{"order": "the ground state's order (spins opposed in all of the Fe–Fe pairs at 3.68 Å, all at 3.86 Å and half at 6.87 Å)", "energy_meV_per_magnetic_atom": -139}, {"order": "spins opposed in half of the Fe–Fe pairs at 3.68 Å, all at 3.86 Å and half at 6.87 Å", "energy_meV_per_magnetic_atom": -129}, {"order": "spins opposed in none of the Fe–Fe pairs at 3.68 Å, all at 3.86 Å and half at 6.87 Å", "energy_meV_per_magnetic_atom": -115}, {"order": "spins opposed in all of the Fe–Fe pairs at 3.68 Å, none at 3.86 Å and half at 6.87 Å", "energy_meV_per_magnetic_atom": -5.5}, {"order": "parallel spins", "energy_meV_per_magnetic_atom": 0}]}, "structure": {"cell": {"a": 3.696, "b": 3.811, "c": 12.719}, "sites": [["La", "4i", 0, 0, 0.3531], ["Fe", "2a", 0, 0, 0], ["N", "2d", 0.5, 0, 0.5], ["N", "4i", 0, 0, 0.1555]], "relaxed_in": "r²SCAN", "starting_structure": "a calculated one, made by putting other elements into a structure from the Materials Project or the Crystallography Open Database and relaxing it with the learned potential PET-OMat"}, "ground_state": {"method": "r²SCAN", "program": "dft", "energy_above_hull_meV_per_atom": 0}, "notes_on_the_results": {"notes": ["By their coarse meshes of k-points, the list's energies can be several meV off.", "Spins are opposed in all of the Fe–Fe pairs at 3.70 Å and in all at 3.81 Å. The spins form alternating (110) layers, 2.7 Å apart. The pairs that N bridges at over 140° are Fe–N–Fe at 3.81 Å (180°), all opposed.", "This is the lowest state found from seven collinear starts. The list's distances and energies, per Fe, are from rougher runs with fewer k-points, on the structure relaxed from parallel spins. With the two compared states relaxed and with the full k-points, this state lies 150 meV per Fe below parallel spins. The list leaves out further states, from +4.4 up. In the list, the state at 0 is a metal.", "Without a U, the gap in r²SCAN of a compound with moments on an open d shell can be several times too narrow."]}}